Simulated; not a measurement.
{"formula": "Ni3IrGe4", "space_group": "Pm", "property": "optical response and colour of a metal", "method": {"name": "r²SCAN", "program": "dft", "known_error": "In our tests on 21 metals, its reflectance near 633 nm missed the measured one by 4 percentage points in the median, but by 19 to 28 in copper, TiN and AuAl₂, and in an earlier test by 38 in VN."}, "notes": ["The spectrum is that of independent particles, without local fields or spin–orbit coupling. The free electrons' damping isn't calculated, but taken as 0.1 eV. The transitions between bands are smeared by 0.1 eV, and their lifetimes, which would smooth peaks and dips, are left out.", "A reflectance is a flat surface's at normal incidence, and the colour is that of its mirror reflection in daylight. They and ε are means over polarisations. The film is free-standing and has that mean ε, and the sunlight is AM1.5G. The sphere is far smaller than the wavelength, and a value for a range is a mean over photon energy.", "The lowest plasmon is taken as the first energy at which ε₁ rises through zero with an ε₂ under 2, or under 5 if that zero is sharp. The strongest peak of energy loss can lie far higher. Over 8 eV ε₁ often grazes zero, so the plasmon can be many eV wide, and another zero could have counted. Its energy hasn't been tested against measurement."], "values": {"unscreened_plasma_energy_of_free_electrons_eV": 3.67, "least_unscreened_plasma_energy_over_polarisations_eV": 2.77, "polarisation_of_plasmon_and_onset": "in the direction in which the crystal conducts best", "lowest_plasmon_eV": 19.4, "interband_onset_eV": null, "reflectance_percent": {"450 nm": 49, "550 nm": 51, "633 nm": 53, "650 nm": 53}, "permittivity_at_633_nm": {"ε1": 4.1, "ε2": 21}, "interband_ε2": {"0.5 eV": 47, "0.75 eV": 31, "1 eV": 27, "1.25 eV": 27, "1.5 eV": 25, "2 eV": 20, "3 eV": 15, "5 eV": 14}, "colour_CIELAB": {"L*": 77, "a*": 0, "b*": 3, "C*": 3}, "sunlight_absorbed_by_an_opaque_piece_percent": 46, "daylight_through_a_10_nm_film_percent": 23, "width_of_hyperbolic_range_eV": 0.0, "absorption_of_a_small_sphere_in_water_um2_per_um3": {"400 to 700 nm": 13, "700 to 1350 nm": 4.4}, "mean_interband_ε2_from_800_to_2500_nm": 30}, "structure": {"cell": {"a": 5.359, "b": 3.478, "c": 5.978, "beta": 90.04}, "sites": [["Ni", "1a", 0, 0, 0], ["Ni", "1a", 0.4941, 0, 0.1056], ["Ni", "1b", 0.5046, 0.5, 0.4965], ["Ir", "1b", 0.0031, 0.5, 0.6108], ["Ge", "1a", 0.3173, 0, 0.724], ["Ge", "1a", 0.8056, 0, 0.3761], ["Ge", "1b", 0.1933, 0.5, 0.2166], ["Ge", "1b", 0.6899, 0.5, 0.898]], "relaxed_in": "r²SCAN", "starting_structure": "a calculated one from the Open Quantum Materials Database"}, "ground_state": {"method": "r²SCAN", "program": "dft", "energy_above_hull_meV_per_atom": 8, "magnetic_order": "none"}, "notes_on_the_results": {"notes": ["The free electrons' plasma energy is 3.67 eV (4.2 along b, 3.9 nearly perpendicular to the bc plane and 2.8 at 3° from c). The plasmon is given for light polarised in the direction in which the crystal conducts best. That polarisation's ε₁ first rises through zero at 0.91 eV, but with an ε₂ of 37 that is too damped to count as a plasmon. The lowest zero that is sharp, or has little loss, is the plasmon at 19.40 eV.", "For light polarised in the direction in which the crystal conducts best, the ε₂ of the transitions between bands is already over 1 at 0.3 eV, the lowest energy that is looked at, so no onset is given. A clear window, in which it stays under 1 just above the plasmon, is looked for only where the plasmon lies under 5 eV.", "At 633 nm, by axis, ε is −1.1 + 21i along b, 0.59 + 24i nearly perpendicular to the ab plane and 13 + 17i at 7° from a. Depending on the polarisation, the reflectance runs from 46 to 56%, a contrast of 10 points.", "The absorption of a small sphere of it in water has no strong, clear peak between 0.5 and 5 eV, but rises to 38 μm² per μm³ by 5 eV. The sphere's plasmon needs ε₁ near −3.5 and a small ε₂.", "From 1.34 eV to 2.86 eV, ε₁ is negative for one polarisation and positive for another, and that is the widest of several such stretches. But to count as hyperbolic it has to be larger in size than ε₂ in both, and no such range is 0.05 eV wide. Within that stretch it comes nearest at 1.56 eV, where ε is −5.7 + 29i along b and 15 + 16i nearly perpendicular to the bc plane."]}, "run_times": {"this_property": ["r²SCAN single point with independent-particle optics (8 atoms, 512 k-points, 120 bands, k·p interpolation between the k-points): 3.2 min on 4 vCPUs (AMD EPYC)."]}}